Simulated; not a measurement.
{"formula": "Fr2CrSe2", "space_group": "Ibam", "property": "refractive index and optical absorption", "method": {"name": "r²SCAN+rVV10 by independent particles, moved to HSE06's gap, without excitons, local fields, phonons or spin–orbit coupling", "program": "dft", "known_error": "We have no test on magnets, and in our tests on 54 other crystals with direct gaps over 1.2 eV, it missed the refractive index measured below the gap by 3% on average."}, "notes": ["HSE06 can open a false gap in a magnetic chalcogenide, pnictide or intermetallic compound of V, Cr, Fe, Co or Ni that is really a metal, or make a real gap far too wide: in one of our tests three times the measured one.", "The onsets share the error of HSE06's gap. In our tests on 44 magnetic insulators of 3d metals, HSE06 missed the measured gap, mostly an edge of absorption, by 0.7 eV on average, and was usually too wide.", "Coordinates of k are in the reciprocal axes of the conventional cell.", "The remaining notes are on the crystal's structure and ground state.", "Nearly all the compounds of Fr from which the hull is built are copies of like elements' compounds, so a missing competing phase is likelier than usual.", "Without a U, the gap in r²SCAN+rVV10 of a compound with moments on an open d shell can be several times too narrow.", "r²SCAN+rVV10 can choose the wrong magnetic order, or give one to a crystal that really has none."], "caution": "Some of these results are doubtful; see the notes after them.", "values": {"refractive_index_at_long_wavelengths": 2.09, "electronic_permittivity": 4.36, "refractive_index_at_589_nm": 2.29, "refractive_index_at_589_nm_by_polarisation": {"along a": 2.19, "along b": 2.33, "along c": 2.34}, "birefringence_at_long_wavelengths": 0.116, "birefringence_at_589_nm": 0.147, "abbe_number": null, "onset_of_direct_absorption_at_1_per_μm_eV": 2.2, "onset_above_band_gap_eV": 0.02, "onset_of_direct_absorption_at_10_per_μm_eV": 3.73, "direct_absorption_at_589_nm_per_μm": 0, "efficiency_of_an_ideal_solar_cell_0.5_μm_thick_by_direct_absorption_percent": 15.8}, "structure": {"cell": {"a": 7.405, "b": 14.822, "c": 6.746}, "sites": [["Fr", "8j", 0.1567, 0.3532, 0], ["Cr", "4a", 0, 0, 0.25], ["Se", "8j", 0.1484, 0.1039, 0]], "relaxed_in": "r²SCAN+rVV10", "starting_structure": "a guess, made by putting other elements into another crystal's structure, with its cell estimated from like compounds, by learned potentials and a fit to DFT's volumes"}, "ground_state": {"method": "r²SCAN+rVV10", "program": "dft", "energy_above_hull_meV_per_atom": 9, "magnetic_order": "antiferromagnetic"}, "notes_on_the_results": {"notes": ["Every transition is moved up by 1.37 eV, which makes the least direct gap 2.19 eV, as in HSE06. That is also its band gap, to within 0.02 eV.", "The transition across r²SCAN+rVV10's least direct gap, at a point near k = (0.56, 0, 0), is forbidden or nearly so: its Kane energy 2|p|²/m is under 0.01 eV. No transition at that point up to 3.0 eV higher has a mean Kane energy of 1 eV.", "The polarisations' onsets lie close together: their spread, from where one reaches 1 per μm to where all do, is 0.05 eV.", "Up to 9 eV, the mean ε₂, smoothed by 0.1 eV, has peaks of 0.93 at 2.3 eV, 3.8 at 4.7 eV and 4.5 at 6.9 eV.", "The mean index doesn't rise from 656 nm to 486, where it is 2.21 and 2.12, so it has no Abbe number.", "Sunlight (AM1.5G) offers 11.1 mA/cm² above the band gap of 2.17 eV, of which a film 500 nm thick on a mirror, with no reflection at its front, absorbs 9.2. With only the radiative loss of a perfect absorber with that gap, a film's efficiency would be 15.8%. That is as uncertain as the absorption near the edge.", "The shift exceeds the gap that it corrects, so the strength of the absorption near the edge is uncertain. Where that absorption is strong, the index is uncertain too, even at long wavelengths. In a magnet one shift for all transitions is crude, and those within an ion's own shell, which colour many such crystals, are missing."]}, "run_times": {"this_property": ["HSE06 single point with band energies (10 atoms, 16 k-points, bands at 9 k-points, spin-polarised): 81 s on 32 vCPUs (Intel Xeon).", "r²SCAN+rVV10 single point with independent-particle optics, 2 runs (10 atoms, 120 k-points, spin-polarised): 99 s (1 k-point for the optics, 28 empty bands) and 16 min (73 empty bands, k·p interpolation between the k-points) on 16 vCPUs (Intel Xeon).", "Together these used 5.5 vCPU-hours."]}}